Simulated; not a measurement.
{"formula": "AgCr2Te4", "space_group": "Fd-3m", "property": "band gap", "method": {"name": "HSE06, without phonons or spin–orbit coupling", "program": "dft", "known_error": "In our tests HSE06 left no gap in two magnets that are measured to have one of about 1 eV or more."}, "notes": ["The calculation keeps the crystal's symmetry, so it could miss a gap that needs orbitals or charges to order, or atoms to pair.", "The remaining notes are on the crystal's structure and ground state.", "r²SCAN+rVV10 can give a metal moments that are too large, or that the real one lacks, and can choose the wrong order."], "values": {"band_gap_eV": 0.0}, "structure": {"origin_choice": 2, "cell": {"a": 11.422}, "sites": [["Ag", "8a", 0.125, 0.125, 0.125], ["Cr", "16d", 0.5, 0.5, 0.5], ["Te", "32e", 0.2618, 0.2618, 0.2618]], "relaxed_in": "r²SCAN+rVV10", "starting_structure": "a measured one from the Crystallography Open Database"}, "ground_state": {"method": "r²SCAN+rVV10", "program": "dft", "energy_above_hull_meV_per_atom": 0, "band_gap_eV": 0.0, "band_gap_with_spin_orbit_eV": 0.0, "magnetic_order": "ferromagnetic"}, "notes_on_the_results": {"notes": ["Neither spin has a gap at the Fermi level in HSE06.", "The remaining notes are on the crystal's structure and ground state.", "Spin–orbit coupling takes the ground state's density of states at the Fermi level from 0.37 to 0.29 per eV per atom."]}, "run_times": {"this_property": ["HSE06 single point with band energies, 2 runs (14 atoms, 4×4×4 k-mesh, bands at 2 k-points, spin-polarised): 1.9 to 2.7 min each on 32 vCPUs (AMD EPYC).", "PBEsol+U single point, 6 runs (14 atoms, 2×2×2 k-mesh, spin-polarised): 6 to 15 s each on 4 vCPUs (AMD EPYC), summing to 65 s.", "PBEsol+U search for the lowest filling of the orbitals (14 atoms, 2×2×2 k-mesh, spin-polarised, light settings): 79 s on 4 vCPUs (AMD EPYC).", "Together these used 2.6 vCPU-hours."]}}